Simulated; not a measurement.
{"formula": "Mg2CoWO6", "space_group": "P2_1/c", "property": "orbital make-up of the electronic states", "method": {"name": "r²SCAN+U (U = 2.3 eV on Co and 3 eV on W), with Löwdin's projections of the states", "program": "our DFT code", "known_error": "In our tests on eleven compounds of Cr to Ni, VASP's U, which acts on other orbitals than our DFT code's, gave the d states 1 to 9 points more of the valence edge, in one made the lowest empty state another band's, and moved the d states' centre up by up to 0.4 eV and the anion's p down by up to 0.6 in the five where those were compared, while another choice of orbitals often changes a share by 10 to 60% of itself."}, "notes": ["Our DFT code projects the states on free atoms' orbitals, made orthogonal by Löwdin's method, and our own script averages over energy, so counts and shares are approximate.", "A shell's centre is the mean energy of the middle 80% of its filled states, over all its element's atoms, and its marks are the means around their 10% and 90% points. Its count includes its share of the bonds, so a formally empty shell has one too.", "What a shell has below the lowest energy that is counted, as in the 2s bands of N, O and F, is left out, so its count can be short.", "Energies are from the valence-band top, and states are counted down to −12 eV. A shell may have gaps between its marks, so its centre is a mean and needn't be a level. Weight in a distant band can pull a mark far out, and the centre too.", "The U lowers the filled states of the shell that it acts on and raises the empty ones, so these figures depend on its size.", "The shares of the highest filled and the lowest empty state are means over any states that are degenerate with them. Those within 0.3 eV can differ, since a flatter band nearby can outweigh that state.", "The rest of the states lies in shells that aren't named, such as most elements' outer s, or in no orbital, as between the atoms. Most metals' empty p shells aren't projected on, so their neighbours' counts and shares take in part of that weight.", "These states are calculated without spin–orbit coupling, which would split W 5d.", "The remaining notes are on the crystal's structure and ground state.", "In our tests on oxides, the gap in r²SCAN with a U missed measured ones by 0.5 eV on average, and was about as often too wide as too narrow.", "r²SCAN+U can choose the wrong magnetic order, or give one to a crystal that really has none."], "caution": "The crystal's structure or ground state is in some doubt; see the notes after the results.", "values": {"filled_shells": {"Co 3d": {"electrons_per_atom": 7.2, "centre_eV": -2.43, "lower_mark_eV": -5.3, "upper_mark_eV": -0.2}, "W 5d": {"electrons_per_atom": 3.0, "centre_eV": -5.0, "lower_mark_eV": -6.2, "upper_mark_eV": -2.5}, "O 2p": {"electrons_per_atom": 5.1, "centre_eV": -3.07, "lower_mark_eV": -5.7, "upper_mark_eV": -1.0}}, "shares_within_0.3_eV_of_the_valence_band_top_percent": {"Co 3d": 53, "O 2p": 43, "W 5d": 2, "the rest": 2}, "shares_within_0.3_eV_of_the_conduction_band_bottom_percent": {"W 5d": 58, "O 2p": 20, "Co 3d": 14, "the rest": 8}, "shares_of_the_highest_filled_state_percent": {"Co 3d": 53, "O 2p": 44, "W 5d": 1, "the rest": 2}, "shares_of_the_lowest_empty_state_percent": {"W 5d": 69, "O 2p": 20, "the rest": 11}}, "structure": {"cell": {"a": 5.107, "b": 5.279, "c": 9.187, "beta": 123.55}, "sites": [["Mg", "4e", 0.2243, 0.0502, 0.7308], ["Co", "2a", 0, 0, 0], ["W", "2d", 0.5, 0, 0.5], ["O", "4e", 0.1348, 0.1763, 0.4504], ["O", "4e", 0.2438, 0.701, 0.409], ["O", "4e", 0.401, 0.0856, 0.2695]], "relaxed_in": "r²SCAN+U (U = 2.3 eV on Co and 3 eV on W)", "starting_structure": "a calculated one from the Materials Project"}, "ground_state": {"method": "r²SCAN+U", "program": "our DFT code", "energy_above_hull_meV_per_atom": 72, "magnetic_order": "antiferromagnetic"}, "notes_on_the_results": {"notes": ["The remaining notes are on the crystal's structure and ground state.", "Another structure of this formula, one from the Materials Project in space group R3, lies 41 meV per atom below the crystal.", "The electrons with a U may settle in several states, and this is the lowest that a search found in this cell."]}, "run_times": {"this_property": ["Our DFT code, r²SCAN+U single point with density of states (40 atoms, 45 k-points, 539-point k-mesh for the density of states, spin-polarised): 4.9 min on 16 vCPUs (AMD EPYC)."]}}